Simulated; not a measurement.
{"formula": "KNaCuF6", "space_group": "P312", "property": "effective masses", "method": {"name": "r²SCAN without spin–orbit coupling or phonons, as the bare bands' conductivity masses, averaged over each edge's carriers at 300 K", "program": "The DFT code and BoltzTraP2 26.3.1"}, "notes": ["A carrier's mass is the harmonic mean over directions.", "The distance to the next band is the least at one k-point, among the states within 0.1 eV of the edge.", "The masses are averaged over magnetic domains.", "A density-of-states mass is that of one band with both spins which would hold as many carriers.", "The moments are held in their order, which a real crystal may have lost at 300 K. Another order, even of nearly the same energy, can halve or double a heavy mass.", "Coordinates of k are in the reciprocal axes of the conventional cell.", "The remaining notes are on the crystal's structure and ground state.", "r²SCAN can choose the wrong magnetic order, or give one to a crystal that really has none."], "caution": "Some of these results are doubtful; see the notes after them.", "values": {"electron_mass_mₑ": 42, "electron_masses_by_direction_mₑ": {"in the ab plane": 50, "along c": 32}, "electron_density_of_states_mass_mₑ": 15, "effective_density_of_conduction_states_at_300_K_per_cm3": 1.4e+21, "conduction_bottom_at": "near k = (0.44, −0.22, 0.36)", "distance_to_the_next_conduction_band_of_its_spin_eV": "over 5", "distance_to_the_conduction_bottom_of_the_other_spin_eV": 0.55, "hole_mass_mₑ": 36, "hole_masses_by_direction_mₑ": {"in the ab plane": 45, "along c": 26}, "hole_density_of_states_mass_mₑ": 16, "effective_density_of_valence_states_at_300_K_per_cm3": 1.7e+21, "valence_top_at": "Γ", "distance_to_the_next_valence_band_of_its_spin_eV": 0.71, "distance_to_the_valence_top_of_the_other_spin_eV": 0.62}, "structure": {"cell": {"a": 5.526, "c": 5.425}, "sites": [["K", "1a", 0, 0, 0], ["Na", "1d", "1/3", "2/3", 0.5], ["Cu", "1f", "2/3", "1/3", 0.5], ["F", "6l", 0.4001, 0.0595, 0.6926]], "relaxed_in": "r²SCAN", "starting_structure": "a calculated one from the Alexandria database"}, "ground_state": {"method": "r²SCAN", "program": "dft", "energy_above_hull_meV_per_atom": 39, "magnetic_order": "ferromagnetic", "kind_of_order_is_decided_in_this_method": false}, "notes_on_the_results": {"notes": ["Electrons, whose edge lies at a point near k = (0.44, −0.22, 0.36): 49.5 mₑ in the ab plane and 32.5 along c, with a harmonic mean of 42.1. Their density-of-states mass, that of one band with both spins which would hold as many carriers as all their valleys do, is 14.9 mₑ. At the edge's own wavevector, the next band of its spin lies 8.97 eV higher. Among the states within 0.1 eV of the edge, that vertical distance falls to about 6.86 eV. The other spin's edge lies about 0.55 eV higher.", "The gap of these bands, 0.39 eV, is well under HSE06's, 2.06, but HSE06 can overstate the gaps of such compounds, so either may be the nearer.", "The real crystal may be a metal, without these band edges.", "The remaining notes are on the crystal's structure and ground state.", "The magnetic order is undecided, since the lowest states are too close to rank with confidence.", "A distortion to a lower symmetry strains the crystal by up to 2.8% and shifts atoms by up to 0.08 Å, which is averaged out in the structure that is given.", "Without a U, the gap in r²SCAN of a compound with moments on an open d shell can be several times too narrow."], "on_the_method": {"known_error": "We have no test on magnets or on bands as narrow as its electrons' and holes', whose masses depend strongly on the functional, and whose real carriers often hop as small polarons."}}, "run_times": {"this_property": ["r²SCAN single point with band energies, 4 runs (9 atoms, 300 k-points, spin-polarised): from 17 s (bands at 129 k-points) to 39 s (bands at 320 k-points) on 16 vCPUs (Intel Xeon), summing to 1.8 min.", "BoltzTraP2, band interpolation and Boltzmann transport (9 atoms, 2 bands, 129 irreducible k-points): 2 s on 4 vCPUs (AMD EPYC).", "Together these used 29 vCPU-minutes."]}}